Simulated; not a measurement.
{"material": "amorphous SiO₂/largely crystalline HfO₂ with an oxide layer of 75% Nb and 25% La", "family": "dipole layers between amorphous silica and largely crystalline hafnia", "design": {"dopant": "Nb", "codopant": "La", "share": 25}, "added_cations_1e14_per_cm2": {"La": 1.81, "Nb": 5.44}, "method": "Learned potentials made this structure. NEP89 quenched the two films, and PET-MAD relaxed them, and then, with every mass set to 25 u, melted the middle of the stack at 5000 K, held it at 3200 K for 4.5 ps, cooled it to 1400 K in 9 ps and then to 100 K, and relaxed it. r²SCAN at 500 eV (PAW, Γ point, dipole correction) then relaxed it for up to 12 steps, towards 0.12 eV/Å. Atoms tagged 0 stayed where the potentials put them, and those tagged 2 moved as one body. The undoped stacks' and crystalline oxides' values were calculated beforehand in the DFT code, with the same PAW files. A threshold shift is the vacuum step of a blank, which is the same stack with a layer of HfO₂, less this stack's.", "check_against_measurements": "This method missed its check: for six elements, differences between mean shifts were 0.32 V off, where 0.25 was allowed and predicting no change gives 0.44. That supports a large change's direction, and not its size. The other quantities are unchecked. No measured shift was compared for Nb.", "limits": "There is no silicon channel, gate metal or fixed charge, and the layer was put at the interface by hand. The potentials have no explicit long-range electrostatics. PET-MAD's energies favour large dipoles more than r²SCAN's do, so it probably exaggerates differences between layers. The slab's free faces can set its gap. The melt's height is fixed by an assumed volume for each oxide, which the added thickness mostly repeats.", "note": "This is one small glass. Its step scatters from glass to glass by 0.6 to 1.2 V, depending on the layer, so only the mean of many is a prediction. A state's shares are as the DFT code divides it among the atoms, and another division would give other shares.", "zero_of_the_shifts": "The blank only adds HfO₂ to HfO₂, which should shift nothing, yet its vacuum step lies 0.26 ± 0.05 V from that of the stack with no layer, for an unknown cause. So the zero of these shifts is unsure by about that much, and those from the blank were mostly more negative than the measured ones. This layer's mean shift is negative from the blank and positive from the stack with no layer, so the calculation doesn't show which way it moves a threshold.", "threshold_shift_of_all_cells_V": {"mean": -0.256, "standard_error": 0.071, "cells": 127, "mean_from_the_stack_with_no_layer": 0.009}, "r2SCAN": {"vacuum_step_hafnia_less_silica_eV": -0.829, "slab_gap_eV": 3.166, "highest_filled_state_shares": {"O": 0.95, "Si": 0.0, "Hf": 0.05, "La": 0.0, "Nb": 0.0}, "lowest_empty_state_shares": {"O": 0.32, "Si": 0.0, "Hf": 0.07, "La": 0.01, "Nb": 0.61}, "threshold_shift_V": -0.756, "largest_force_left_eV_per_angstrom": 0.06, "dopants": {"La": {"effective_coordination_number": 5.07, "oxygen_bond_angstrom": 2.422, "share_of_its_oxygens_on_Si": 0.11, "share_of_its_oxygens_on_Hf": 0.22}, "Nb": {"effective_coordination_number": 4.61, "oxygen_bond_angstrom": 1.919, "share_of_its_oxygens_on_Si": 0.04, "share_of_its_oxygens_on_Hf": 0.54}}, "Si_O_Si_bridges": 47, "oxygens_on_one_Si": 2, "O_O_bonds": 0}, "structure_from_the_learned_potentials": {"cell_angstrom": [10.5, 10.5, 30.0], "elements": "O O Si O O O O Si O O O Si O O O Si O Si Si O O O O O O O Si O Si Si O O O Si O O Si O Si O Si O O O O Si O O Si O Si O O O O Si O O Si O O Si Si O O Si Si O Si Si O O O Hf O Hf O Hf Hf Hf Hf Hf O O O O O Hf O O O O O O O Hf O Hf O Hf O Hf O O Hf O Hf O Hf O O O Hf O O O O Hf O O O O O Hf O Hf Hf O O O Hf O Hf O O O O Hf O Hf O O O O La Nb O O Nb O O O O O O O La O O Nb Nb O O O O Nb O O O Nb", "tags": "01110110011110011111010011011001010100000110011000001100011110110000110111122212122222121112121122212221112212111122212212121121121111112222212111111111111111111111111111", "positions_angstrom": [[8.967, 6.445, 8.365], [9.986, 0.179, 12.842], [2.384, 2.905, 11.8], [5.025, 6.729, 9.959], [9.405, 0.626, 8.251], [8.355, 6.343, 12.635], [9.324, 4.981, 10.539], [9.169, 3.607, 6.496], [5.308, 5.463, 5.537], [5.488, 2.874, 13.114], [8.136, 8.976, 12.756], [7.556, 7.619, 12.043], [3.479, 7.757, 11.818], [7.286, 8.563, 8.128], [1.901, 3.538, 7.778], [0.836, 0.427, 12.004], [8.422, 0.09, 10.685], [2.049, 4.376, 9.158], [9.65, 10.351, 9.627], [2.826, 9.457, 9.86], [4.008, 9.13, 7.617], [3.646, 4.694, 9.304], [6.119, 5.39, 7.97], [0.86, 5.498, 9.038], [4.581, 10.237, 11.577], [7.611, 1.228, 12.955], [3.455, 10.267, 8.613], [7.621, 3.786, 12.021], [3.234, 9.305, 11.42], [6.698, 5.622, 6.418], [3.082, 10.198, 5.456], [0.468, 0.354, 10.412], [2.336, 0.606, 7.789], [8.481, 0.014, 12.305], [7.866, 4.524, 6.071], [1.312, 1.893, 12.4], [9.377, 0.523, 6.624], [7.292, 7.122, 6.062], [1.704, 3.716, 6.175], [3.676, 7.601, 5.322], [1.979, 0.696, 6.194], [2.006, 9.853, 12.312], [5.981, 7.593, 12.267], [3.804, 6.419, 7.502], [4.608, 0.813, 9.136], [4.51, 4.162, 13.302], [6.213, 1.818, 10.866], [8.884, 2.026, 6.172], [8.414, 7.812, 9.039], [9.402, 3.874, 8.081], [4.685, 5.792, 8.693], [0.396, 0.261, 6.046], [1.683, 3.687, 10.577], [2.966, 3.742, 13.06], [2.661, 4.949, 5.612], [9.754, 5.168, 8.986], [0.123, 4.007, 5.814], [9.855, 4.332, 13.218], [6.775, 2.45, 12.242], [4.736, 5.351, 12.225], [7.764, 7.57, 10.464], [7.172, 8.71, 6.494], [8.871, 4.846, 12.091], [3.609, 2.111, 11.138], [8.358, 9.813, 6.126], [4.127, 9.036, 6.001], [3.829, 6.07, 5.919], [2.122, 2.226, 5.618], [4.775, 6.816, 11.559], [4.78, 1.116, 10.706], [5.762, 9.239, 5.828], [9.709, 8.773, 9.264], [8.992, 4.427, 19.046], [4.373, 0.673, 17.323], [2.01, 9.171, 19.28], [3.81, 9.378, 23.143], [0.309, 5.497, 24.623], [2.058, 1.542, 24.247], [3.954, 8.512, 19.27], [7.306, 4.134, 23.153], [5.502, 5.815, 20.546], [2.059, 6.794, 24.251], [9.049, 5.544, 22.672], [7.311, 7.942, 24.678], [9.046, 0.294, 22.66], [0.308, 7.94, 24.674], [3.906, 9.644, 21.004], [0.308, 4.131, 23.149], [7.264, 9.69, 21.012], [8.976, 1.995, 18.933], [5.451, 4.44, 19.032], [5.561, 8.264, 22.863], [7.47, 8.452, 17.238], [2.057, 5.543, 22.668], [0.28, 8.68, 17.26], [0.154, 8.341, 19.362], [7.306, 2.689, 24.676], [7.308, 9.38, 23.144], [9.055, 3.018, 22.86], [9.014, 5.794, 20.568], [9.057, 8.264, 22.86], [0.307, 9.379, 23.145], [7.303, 0.247, 24.618], [0.674, 2.352, 15.164], [7.368, 8.386, 19.401], [0.281, 9.688, 21.025], [9.054, 1.543, 24.246], [5.556, 3.017, 22.862], [2.096, 0.374, 20.545], [5.56, 5.546, 22.67], [3.813, 4.452, 21.01], [10.284, 6.07, 15.778], [7.245, 3.201, 19.196], [0.204, 4.325, 20.915], [3.81, 0.244, 24.616], [2.06, 3.014, 22.857], [0.308, 2.687, 24.669], [9.075, 0.607, 20.541], [5.555, 0.294, 22.658], [3.809, 7.939, 24.674], [3.917, 1.808, 21.01], [2.058, 8.264, 22.859], [0.338, 6.878, 20.802], [5.56, 6.793, 24.256], [5.31, 6.577, 16.744], [3.908, 3.022, 19.382], [5.556, 1.54, 24.246], [7.58, 5.618, 15.343], [4.861, 4.598, 14.808], [0.3, 0.247, 24.616], [5.577, 0.606, 20.575], [7.241, 4.407, 20.931], [1.98, 5.578, 20.485], [3.211, 0.877, 18.954], [0.319, 3.968, 17.292], [0.442, 1.679, 20.519], [7.305, 5.497, 24.634], [9.057, 6.794, 24.256], [3.805, 2.686, 24.676], [3.808, 4.131, 23.15], [2.055, 0.292, 22.664], [2.337, 7.332, 15.905], [3.808, 5.496, 24.625], [3.567, 6.871, 20.43], [9.341, 3.836, 15.36], [1.772, 2.568, 16.568], [3.852, 8.995, 17.207], [2.532, 0.502, 16.208], [0.056, 3.159, 19.145], [3.745, 2.609, 17.137], [0.917, 1.742, 18.01], [5.71, 10.415, 16.049], [7.31, 6.927, 20.881], [7.293, 1.727, 20.727], [5.624, 1.865, 18.82], [0.653, 9.143, 14.773], [8.99, 7.935, 15.399], [8.989, 7.14, 19.015], [9.057, 9.681, 19.168], [1.421, 5.897, 16.705], [6.1, 5.017, 16.181], [6.638, 8.135, 14.806], [5.603, 9.812, 18.946], [2.051, 3.853, 19.239], [7.078, 3.621, 17.056], [1.726, 9.177, 16.183], [5.621, 7.305, 19.134], [1.485, 6.426, 18.551], [2.388, 4.491, 16.08], [5.839, 8.54, 16.337]]}, "structure_after_r2SCAN": {"cell_angstrom": [10.5, 10.5, 30.0], "elements": "O O Si O O O O Si O O O Si O O O Si O Si Si O O O O O O O Si O Si Si O O O Si O O Si O Si O Si O O O O Si O O Si O Si O O O O Si O O Si O O Si Si O O Si Si O Si Si O O O Hf O Hf O Hf Hf Hf Hf Hf O O O O O Hf O O O O O O O Hf O Hf O Hf O Hf O O Hf O Hf O Hf O O O Hf O O O O Hf O O O O O Hf O Hf Hf O O O Hf O Hf O O O O Hf O Hf O O O O La Nb O O Nb O O O O O O O La O O Nb Nb O O O O Nb O O O Nb", "tags": "01110110011110011111010011011001010100000110011000001100011110110000110111122212122222121112121122212221112212111122212212121121121111112222212111111111111111111111111111", "positions_angstrom": [[8.967, 6.445, 8.365], [9.966, 0.091, 12.836], [2.343, 2.87, 11.819], [5.029, 6.716, 9.968], [9.405, 0.626, 8.251], [8.319, 6.319, 12.603], [9.324, 4.964, 10.533], [9.169, 3.607, 6.496], [5.308, 5.463, 5.537], [5.506, 2.918, 13.205], [8.045, 8.98, 12.769], [7.53, 7.607, 12.046], [3.465, 7.733, 11.812], [7.286, 8.563, 8.128], [1.901, 3.538, 7.778], [0.814, 0.397, 12.011], [8.41, 0.085, 10.68], [2.042, 4.367, 9.167], [9.643, 10.348, 9.628], [2.828, 9.454, 9.858], [4.008, 9.13, 7.617], [3.638, 4.697, 9.299], [6.119, 5.39, 7.97], [0.86, 5.498, 9.038], [4.584, 10.202, 11.575], [7.59, 1.214, 12.952], [3.455, 10.267, 8.613], [7.608, 3.772, 12.003], [3.228, 9.284, 11.42], [6.698, 5.622, 6.418], [3.082, 10.198, 5.456], [0.461, 0.344, 10.415], [2.336, 0.606, 7.789], [8.452, -0.009, 12.3], [7.866, 4.524, 6.071], [1.25, 1.874, 12.422], [9.377, 0.523, 6.624], [7.292, 7.122, 6.062], [1.704, 3.716, 6.175], [3.676, 7.601, 5.322], [1.979, 0.696, 6.194], [1.998, 9.835, 12.312], [5.962, 7.536, 12.316], [3.804, 6.419, 7.502], [4.608, 0.813, 9.136], [4.469, 4.174, 13.346], [6.155, 1.84, 10.912], [8.884, 2.026, 6.172], [8.414, 7.812, 9.039], [9.402, 3.874, 8.081], [4.685, 5.792, 8.693], [0.396, 0.261, 6.046], [1.677, 3.662, 10.577], [2.945, 3.703, 13.068], [2.661, 4.949, 5.612], [9.754, 5.168, 8.986], [0.123, 4.007, 5.814], [9.819, 4.347, 13.229], [6.748, 2.457, 12.279], [4.695, 5.311, 12.208], [7.746, 7.602, 10.464], [7.172, 8.71, 6.494], [8.848, 4.84, 12.078], [3.548, 2.039, 11.161], [8.358, 9.813, 6.126], [4.127, 9.036, 6.001], [3.829, 6.07, 5.919], [2.122, 2.226, 5.618], [4.76, 6.784, 11.571], [4.753, 1.093, 10.719], [5.762, 9.239, 5.828], [9.711, 8.772, 9.255], [8.676, 4.656, 19.343], [4.115, 0.925, 17.671], [1.692, 9.413, 19.458], [3.486, 9.58, 23.47], [-0.016, 5.699, 24.95], [1.733, 1.744, 24.573], [3.645, 8.726, 19.566], [6.981, 4.336, 23.48], [5.167, 6.046, 20.876], [1.734, 6.996, 24.578], [8.724, 5.746, 22.998], [6.986, 8.144, 25.004], [8.722, 0.496, 22.987], [-0.016, 8.142, 25.0], [3.565, 9.831, 21.31], [-0.017, 4.333, 23.475], [6.932, 9.901, 21.34], [8.648, 2.216, 19.262], [5.13, 4.636, 19.441], [5.236, 8.466, 23.189], [7.21, 8.694, 17.556], [1.733, 5.745, 22.994], [-0.098, 8.861, 17.585], [-0.157, 8.542, 19.703], [6.981, 2.891, 25.002], [6.983, 9.582, 23.47], [8.73, 3.22, 23.186], [8.688, 6.0, 20.899], [8.733, 8.466, 23.186], [-0.018, 9.581, 23.471], [6.978, 0.449, 24.944], [0.572, 2.639, 15.407], [7.045, 8.597, 19.727], [0.01, 9.892, 21.341], [8.729, 1.745, 24.572], [5.232, 3.219, 23.188], [1.79, 0.59, 20.861], [5.235, 5.748, 22.996], [3.464, 4.672, 21.353], [10.079, 6.334, 15.97], [6.922, 3.442, 19.517], [-0.122, 4.524, 21.219], [3.485, 0.446, 24.943], [1.735, 3.216, 23.183], [-0.016, 2.889, 24.995], [8.759, 0.835, 20.87], [5.231, 0.496, 22.984], [3.484, 8.141, 25.0], [3.588, 2.012, 21.356], [1.734, 8.466, 23.186], [0.017, 7.089, 21.156], [5.235, 6.995, 24.583], [5.146, 6.825, 16.84], [3.588, 3.246, 19.733], [5.231, 1.742, 24.573], [7.4, 5.795, 15.408], [4.715, 4.689, 14.848], [-0.025, 0.448, 24.943], [5.265, 0.822, 20.914], [6.952, 4.623, 21.261], [1.653, 5.784, 20.822], [2.902, 1.116, 19.281], [0.012, 4.218, 17.564], [0.135, 1.888, 20.798], [6.98, 5.699, 24.96], [8.732, 6.996, 24.582], [3.48, 2.888, 25.002], [3.484, 4.333, 23.477], [1.731, 0.494, 22.99], [2.078, 7.594, 16.36], [3.483, 5.698, 24.952], [3.239, 7.084, 20.719], [9.263, 4.149, 15.402], [1.529, 2.826, 16.915], [3.618, 9.251, 17.493], [2.269, 0.765, 16.597], [-0.277, 3.386, 19.426], [3.467, 2.87, 17.498], [0.564, 1.973, 18.284], [5.498, 10.72, 16.408], [6.972, 7.142, 21.203], [6.976, 1.947, 21.051], [5.312, 2.087, 19.158], [0.516, 9.457, 15.19], [8.818, 8.258, 15.731], [8.672, 7.357, 19.365], [8.743, 9.896, 19.523], [1.134, 6.144, 17.061], [5.893, 5.252, 16.257], [6.488, 8.534, 15.056], [5.289, 10.034, 19.281], [1.73, 4.071, 19.54], [6.715, 3.972, 17.361], [1.476, 9.446, 16.679], [5.302, 7.507, 19.412], [1.129, 6.649, 18.911], [2.162, 4.777, 16.46], [5.629, 8.833, 16.586]]}, "run_times": ["melt and quench of 2 cells with the learned potential PET-MAD, 64 runs (170 atoms): 2,543 to 5,488 s each on 4 vCPUs (AMD EPYC, Intel Xeon).", "r²SCAN relaxation, 128 runs (170 atoms): 110 to 845 s each on 16 vCPUs (AMD EPYC, Intel Xeon).", "HSE06 single point, 4 runs (170 atoms): 463 to 545 s each on 16 vCPUs (AMD EPYC)."]}